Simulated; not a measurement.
{"formula": "SrB2S4", "space_group": "P2_1/c", "property": "point defect", "of": {"defect": "N on S's site", "site": ["S", "4e", 0.4724, 0.1957, 0.0609]}, "method": {"name": "HSE06 supercell at one k-point, with the atoms held where r²SCAN left them after a search in PBEsol, and corrected for its size", "program": "VASP 6.6.1, with our DFT code for the band gap and the permittivities, and pydefect 0.10.1 for the correction", "known_error": "Only two deep acceptors' levels were checked, which were 0.06 and 0.13 eV deeper than measured; it binds localised holes less deeply than our study in r²SCAN, by up to 2 eV in the widest gaps."}, "notes": ["Only the nearest neighbours are listed, so longer bonds may be left out.", "The remaining notes are on the crystal's structure and ground state.", "The gap in r²SCAN is typically 20 to 30% too narrow, by our tests."], "caution": "Some of these results are doubtful; see the notes after them.", "structure": {"cell": {"a": 6.512, "b": 14.204, "c": 6.12, "beta": 109.98}, "sites": [["Sr", "4e", 0.1889, 0.1032, 0.3043], ["B", "4e", 0.2709, 0.7278, 0.8202], ["B", "4e", 0.4657, 0.5839, 0.5689], ["S", "4e", 0.0857, 0.7389, 0.0062], ["S", "4e", 0.2673, 0.0075, 0.8563], ["S", "4e", 0.3708, 0.5998, 0.8301], ["S", "4e", 0.4724, 0.1957, 0.0609]], "relaxed_in": "r²SCAN", "starting_structure": "a measured one from the Crystallography Open Database"}, "values": {"host_band_gap_eV": 3.83, "stable_charges": [1, 0, -1], "transition_levels": [{"charges": "+1/0", "above_valence_band_eV": 0.46, "below_conduction_band_eV": 3.37}, {"charges": "0/-1", "above_valence_band_eV": 0.69, "below_conduction_band_eV": 3.13}]}, "ground_state": {"method": "r²SCAN", "program": "our DFT code", "energy_above_hull_meV_per_atom": 0, "magnetic_order": "none"}, "notes_on_the_results": {"notes": ["Charges from +1 to −1 were calculated, in a supercell of 84 atoms whose images lie 10.3 Å apart. There, at one mean-value k-point, away from Γ, VASP relaxed eleven defect structures with PBEsol, and then, with r²SCAN, the best at each charge that the defect held. A relaxation stops, often at its first step in the second functional, once it is predicted to gain under 4 meV more in the first or 8 meV in the second, and that gain is counted. One that runs out of steps may have up to 50 meV left. The size correction (after Kumagai and Oba) uses a static permittivity of 8.4 to 10.9 by axis. Of three sites it is on the one that is lowest at a charge of −1, by 0.23 and 0.89 eV in PBEsol. Its other charges were started only there, and on another site its levels may differ. Of the four sites that S has, only three were calculated.", "VASP then ran HSE06 on four of the defect's structures and on the perfect cell, with the atoms held. Those are the states that were stable in r²SCAN or might become so, and the hybrid hasn't tested any other charge. The valence-band top is the perfect cell's highest level, moved by r²SCAN's step from its k-point to the true top, and the gap of 3.8 eV is HSE06's by our DFT code.", "As the Fermi level rises through the gap, the defect's charge goes from +1 to 0, then −1. (+1/0) lies 0.46 eV above the valence-band top and 3.37 eV below the conduction-band bottom. (0/−1) lies 0.69 eV above the valence-band top and 3.13 eV below the conduction-band bottom.", "Counting from the valence-band top, the study from r²SCAN's energies, in the same gap, has (+1/0) unsettled at 0.13 eV; (0/−1) at 0.78 eV. That study's energy at a charge of 0 isn't plain r²SCAN's, whose self-interaction tends to spread a carrier. The trapped hole's energy is taken from its orbital, as calculated in the same structure without that carrier.", "At a charge of −1, it has 2 B at 1.36 to 1.46 Å, where S had 2 B at 1.88 to 1.92 Å, and lies 0.3 Å off the site. At a charge of 0, with one unpaired electron and 61% of the atoms' spin on one N, it has 2 B at 1.45 to 1.48 Å, where S had 2 B at 1.88 to 1.92 Å, and lies 0.5 Å off the site. At a charge of +1, it has 2 B at 1.47 to 1.52 Å and 1 S at 1.76 Å, where S had 2 B at 1.88 to 1.92 Å, and lies 1.0 Å off the site, and one S atom has moved 0.7 Å towards the defect's site.", "With self-interaction taken out, the study in r²SCAN traps a hole 0.78 eV from the valence-band top, at a charge of 0. Methods can differ by half an eV or more on such a carrier, even on one structure.", "The charge 0 is stable by only 0.11 eV, which is within this method's error, so it may not be stable at all. HSE06 often makes so wide a gap too narrow, by a few tenths of an eV or, in the widest, by over 2 eV, so levels may lie further from one edge or both than is given, and one just inside the true gap may be missed."]}, "run_times": {"this_property": ["Our DFT code, r²SCAN single point (28 atoms, 20 k-points): 17 s on 4 vCPUs (AMD EPYC).", "Our DFT code, HSE06 single point with band energies (28 atoms, 12 k-points, bands at 1 k-point): 1.8 min on 16 vCPUs (AMD EPYC).", "Our DFT code, r²SCAN single point with band energies (28 atoms, 40 k-points, bands at 4 k-points): 12 s on 16 vCPUs (AMD EPYC).", "Our DFT code, r²SCAN DFPT Γ-point phonons, permittivity and Born charges with their ground state (28 atoms, 20 k-points, 80-point k-mesh for the density and further k-points of its own for the field's response): 2.5 min on 16 vCPUs (AMD EPYC).", "pydefect, finite-size charge corrections, 21 runs: 2 to 7 s each on 4 vCPUs, summing to 78 s.", "Its runs, timed or not, include those on the perfect crystal, and the semilocal search for the defect's structures."]}}